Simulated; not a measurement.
{"formula": "Hf2ON2", "space_group": "P1", "property": "orbital make-up of the electronic states", "method": {"name": "r²SCAN, with Löwdin's projections of the states", "program": "our DFT code", "known_error": "In our tests on 61 crystals, our DFT code and VASP agreed within 0.05 eV on a centre and 1 point on a share nine times in ten, but another choice of orbitals often changes a share by 10 to 60% of itself, and typically moves a centre by 0.1 eV, or by 0.3 for an early metal's d and 0.7 for a metal's p."}, "notes": ["Our DFT code projects the states on free atoms' orbitals, made orthogonal by Löwdin's method, and our own script averages over energy, so counts and shares are approximate.", "A shell's centre is the mean energy of the middle 80% of its filled states, over all its element's atoms, and its marks are the means around their 10% and 90% points. Its count includes its share of the bonds, so a formally empty shell has one too.", "What a shell has below the lowest energy that is counted, as in the 2s bands of N, O and F, is left out, so its count can be short.", "Energies are from the valence-band top, and states are counted down to −12 eV. A shell may have gaps between its marks, so its centre is a mean and needn't be a level. Weight in a distant band can pull a mark far out, and the centre too.", "The shares of the highest filled and the lowest empty state are means over any states that are degenerate with them. Those within 0.3 eV can differ, since a flatter band nearby can outweigh that state.", "The rest of the states lies in shells that aren't named, such as most elements' outer s, or in no orbital, as between the atoms. Most metals' empty p shells aren't projected on, so their neighbours' counts and shares take in part of that weight.", "These states are calculated without spin–orbit coupling, which would split Hf 5d.", "The remaining notes are on the crystal's structure and ground state.", "The gap in r²SCAN is typically 20 to 30% too narrow, by our tests."], "values": {"filled_shells": {"Hf 5d": {"electrons_per_atom": 1.9, "centre_eV": -3.41, "lower_mark_eV": -5.3, "upper_mark_eV": -1.3}, "O 2p": {"electrons_per_atom": 5.0, "centre_eV": -4.17, "lower_mark_eV": -5.4, "upper_mark_eV": -1.6}, "N 2p": {"electrons_per_atom": 4.2, "centre_eV": -2.25, "lower_mark_eV": -4.3, "upper_mark_eV": -0.7}}, "shares_within_0.3_eV_of_the_valence_band_top_percent": {"N 2p": 80, "Hf 5d": 10, "O 2p": 6, "the rest": 4}, "shares_within_0.3_eV_of_the_conduction_band_bottom_percent": {"Hf 5d": 89, "N 2p": 6, "O 2p": 2, "the rest": 3}, "shares_of_the_highest_filled_state_percent": {"N 2p": 84, "Hf 5d": 8, "O 2p": 3, "the rest": 5}, "shares_of_the_lowest_empty_state_percent": {"Hf 5d": 92, "N 2p": 5, "O 2p": 1, "the rest": 2}}, "structure": {"cell": {"a": 8.687, "b": 8.694, "c": 8.712, "alpha": 109.42, "beta": 109.42, "gamma": 109.42}, "sites": [["Hf", "1a", 0, 0, 0], ["Hf", "1a", 0.004, 0.5007, 0.4923], ["Hf", "1a", 0.0421, 0.7842, 0.3203], ["Hf", "1a", 0.2206, 0.749, 0.043], ["Hf", "1a", 0.2471, 0.0381, 0.7791], ["Hf", "1a", 0.2557, 0.5307, 0.2738], ["Hf", "1a", 0.2832, 0.314, 0.5338], ["Hf", "1a", 0.4686, 0.2917, 0.249], ["Hf", "1a", 0.5013, 0.0687, 0.569], ["Hf", "1a", 0.509, 0.5634, 0.0704], ["Hf", "1a", 0.5479, 0.7825, 0.819], ["Hf", "1a", 0.7268, 0.2555, 0.0317], ["Hf", "1a", 0.7566, 0.5425, 0.7957], ["Hf", "1a", 0.7684, 0.0332, 0.2854], ["Hf", "1a", 0.7946, 0.8158, 0.5346], ["Hf", "1a", 0.9748, 0.2852, 0.7534], ["O", "1a", 0.2705, 0.9966, 0.0204], ["O", "1a", 0.2893, 0.5876, 0.5603], ["O", "1a", 0.4773, 0.9791, 0.7639], ["O", "1a", 0.483, 0.8156, 0.0492], ["O", "1a", 0.5353, 0.2933, 0.5094], ["O", "1a", 0.7085, 0.023, 0.507], ["O", "1a", 0.72, 0.2742, 0.3057], ["O", "1a", 0.9921, 0.5466, 0.7486], ["N", "1a", 0.0197, 0.7613, 0.5635], ["N", "1a", 0.0268, 0.2648, 0.5222], ["N", "1a", 0.0289, 0.0813, 0.7962], ["N", "1a", 0.2137, 0.2598, 0.254], ["N", "1a", 0.2224, 0.4932, 0.0099], ["N", "1a", 0.2514, 0.0724, 0.5505], ["N", "1a", 0.3091, 0.8095, 0.3202], ["N", "1a", 0.4968, 0.3026, 0.0136], ["N", "1a", 0.5139, 0.5239, 0.8157], ["N", "1a", 0.5292, 0.5662, 0.3316], ["N", "1a", 0.7394, 0.7586, 0.7362], ["N", "1a", 0.764, 0.3015, 0.8239], ["N", "1a", 0.7902, 0.7992, 0.2721], ["N", "1a", 0.7951, 0.0449, 0.0561], ["N", "1a", 0.9824, 0.4974, 0.2418], ["N", "1a", 0.9846, 0.771, 0.0541]], "relaxed_in": "r²SCAN", "starting_structure": "a calculated one from the Materials Project"}, "ground_state": {"method": "r²SCAN", "program": "our DFT code", "energy_above_hull_meV_per_atom": 0, "magnetic_order": "none"}, "run_times": {"this_property": ["Our DFT code, r²SCAN single point with density of states (40 atoms, 4×4×4 k-mesh, 8×8×8 k-mesh for the density of states): 14 min on 16 vCPUs (AMD EPYC)."]}}